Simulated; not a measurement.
{"formula": "YSe2", "space_group": "P4/nmm", "property": "plasma frequency and Fermi velocity", "method": {"name": "r²SCAN", "program": "The DFT code and BoltzTraP2 26.3.1", "known_error": "In our tests on 28 metals, its plasma frequencies missed the measured ones by 13% in the median and were mostly too high, most of all in the magnets Fe and FeSn, at 1.7 and 2.6 times the measured."}, "notes": ["BoltzTraP2 interpolated the bands from 16896 irreducible k-points. The sums over the Fermi surface are at 300 K, without spin–orbit coupling. The plasma frequency is Drude's, unscreened. All electrons are taken to have one mean free path λ, which isn't calculated. Correlations that make electrons heavier are left out."], "values": {"plasma_frequency_eV": 5.41, "rms_fermi_velocity_1e5_m_per_s": 13.9, "resistivity_times_mean_free_path_1e-16_ohm_m2": 23.4, "lowest_plasma_frequency_eV": 0.24, "highest_plasma_frequency_eV": 6.63, "resistivity_times_mean_free_path_along_best_axis_1e-16_ohm_m2": 15.6, "resistivity_times_mean_free_path_along_worst_axis_1e-16_ohm_m2": null}, "structure": {"origin_choice": 2, "cell": {"a": 4.072, "c": 8.305}, "sites": [["Y", "2c", 0.25, 0.25, 0.2735], ["Se", "2a", 0.75, 0.25, 0], ["Se", "2c", 0.25, 0.25, 0.6305]], "relaxed_in": "r²SCAN", "starting_structure": "a calculated one from the Alexandria database"}, "ground_state": {"method": "r²SCAN", "program": "dft", "energy_above_hull_meV_per_atom": 43, "magnetic_order": "none"}, "notes_on_the_results": {"notes": ["The plasma frequency is 6.63 eV in the ab plane and 0.24 along c, with a root mean square of 5.41. On their own k-mesh, these sums have 0.13 states per eV and atom at the Fermi level.", "The resistivity times λ is 15.6 × 10⁻¹⁶ Ω m² in the ab plane and 12000 along c, with a harmonic mean of 23.4. A product of over 999 isn't given as a value, since it is only rough, and the k-mesh's noise can make it far too low.", "The remaining notes are on the crystal's structure and ground state.", "Another structure of this formula, one built by analogy with a form of PmSe₂, in space group P2_1/c, lies 20 meV per atom below the crystal."]}, "run_times": {"this_property": ["r²SCAN single point with band energies, 2 runs (6 atoms, 300 k-points): 10 s (bands at 65 k-points) and 20 s (bands at 147 k-points) on 4 vCPUs (Intel Xeon).", "r²SCAN single point with band energies, 18 runs (6 atoms, 300 k-points): from 8 s (bands at 320 k-points) to 35 s (bands at 2,816 k-points) on 16 vCPUs (Intel Xeon), summing to 5.8 min.", "BoltzTraP2, band interpolation and Boltzmann transport, 5 runs (6 atoms, 2 bands): from 4 s (65 irreducible k-points) to 33 s (2,312 irreducible k-points) on 4 vCPUs (AMD EPYC), summing to 53 s.", "BoltzTraP2, band interpolation and Boltzmann transport, 2 runs (6 atoms, 2 bands): 2.7 min (6,336 irreducible k-points) and 21 min (16,896 irreducible k-points) on 32 vCPUs (AMD EPYC).", "Together these used 14 vCPU-hours."]}}